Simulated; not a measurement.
{"formula": "La3SnN", "space_group": "Pm-3m", "property": "plasma frequency and Fermi velocity", "method": {"name": "r²SCAN+rVV10", "program": "The DFT code and BoltzTraP2 26.3.1", "known_error": "In our tests on 28 metals, its plasma frequencies missed the measured ones by 13% in the median and were mostly too high, most of all in the magnets Fe and FeSn, at 1.7 and 2.6 times the measured."}, "notes": ["BoltzTraP2 interpolated the bands from 70 irreducible k-points. The sums over the Fermi surface are at 300 K, without spin–orbit coupling. The plasma frequency is Drude's, unscreened. All electrons are taken to have one mean free path λ, which isn't calculated. Correlations that make electrons heavier are left out."], "structure": {"cell": {"a": 5.089}, "sites": [["La", "3c", 0, 0.5, 0.5], ["Sn", "1a", 0, 0, 0], ["N", "1b", 0.5, 0.5, 0.5]], "relaxed_in": "r²SCAN+rVV10", "starting_structure": "a calculated one from the Materials Project"}, "values": {"plasma_frequency_eV": 4.13, "rms_fermi_velocity_1e5_m_per_s": 5.28, "resistivity_times_mean_free_path_1e-16_ohm_m2": 15.2}, "ground_state": {"method": "r²SCAN+rVV10", "program": "dft", "energy_above_hull_meV_per_atom": 0, "magnetic_order": "none"}, "notes_on_the_results": {"notes": ["On their own k-mesh, these sums have 0.62 states per eV and atom at the Fermi level."]}, "run_times": {"this_property": ["r²SCAN+rVV10 single point with band energies, 2 runs (5 atoms, 500 k-points): 11 s (bands at 35 k-points) and 13 s (bands at 70 k-points) on 4 vCPUs (AMD EPYC).", "r²SCAN+rVV10 single point with band energies (5 atoms, 500 k-points, bands at 320 k-points): 8 s on 16 vCPUs (AMD EPYC).", "BoltzTraP2, band interpolation and Boltzmann transport, 2 runs (5 atoms, 5 bands): 3 s (35 irreducible k-points) and 4 s (70 irreducible k-points) on 4 vCPUs (Intel Xeon).", "Together these used 4.2 vCPU-minutes."]}}